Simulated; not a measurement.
{"formula": "V5Ge", "space_group": "Cmmm", "property": "magnetic moments under pressure", "method": {"name": "r²SCAN, from cells of slightly less and more volume with the shape and atoms relaxed, at 0 K", "program": "dft", "known_error": "In our tests of r²SCAN on three strongly magnetic metals, the net moment's fall with pressure was within 12% of the measured one in two of them, but three times too small in YFe₂, and in 29 crystals whose d ln m/d ln V was 1 or more, another meta-GGA found no magnetic order in half, and typically differed by a factor of two in the rest."}, "caution": "The crystal's structure or ground state is in some doubt; see the notes after the results.", "values": {"log_moment_slope_with_log_volume": null, "hydrostatic_bulk_modulus_GPa": 185}, "structure": {"cell": {"a": 4.254, "b": 8.829, "c": 4.278}, "sites": [["V", "2a", 0, 0, 0], ["V", "4i", 0, 0.3281, 0], ["V", "4j", 0, 0.1721, 0.5], ["Ge", "2c", 0.5, 0, 0.5]], "relaxed_in": "r²SCAN", "starting_structure": "a calculated one from the Alexandria database"}, "ground_state": {"method": "r²SCAN", "program": "dft", "energy_above_hull_meV_per_atom": 91, "magnetic_order": "antiferromagnetic", "kind_of_order_is_decided_in_this_method": false}, "notes_on_the_results": {"notes": ["With 2% less and more volume (steps of 0.02 in ln V), and the shape and atoms relaxed, in the same magnetic order, the pressure changes by +3.87 and −3.51 GPa, which is a bulk modulus of 185 GPa. Each 1% of volume changes a by 0.29%, b by 0.41% and c by 0.30%.", "The moments are lost when squeezed, so no slope is given. From the squeezed cell to the stretched one, the integral of the spin density's size is 0.000, 0.123 and 0.194 μB per atom.", "The remaining notes are on the crystal's structure and ground state.", "Another structure of this formula, one from Alexandria in space group Cmmm too but with its atoms arranged differently, lies 43 meV per atom below the crystal.", "The magnetic order is undecided, since the lowest states are too close to rank with confidence. Only some starts reach its moments, and DFT often gives such a metal moments that the real one lacks, so this one's may not be real."]}, "run_times": {"this_property": ["r²SCAN relaxation in a fixed cell, 10 runs (12 atoms, 576 k-points, spin-polarised): from 26 s (1 step) to 67 s (3 steps) on 16 vCPUs (AMD EPYC), summing to 8.2 min."]}}